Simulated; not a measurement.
{"step": "MoI4* + SiI3* → MoI3* + SiI4*", "face": "tetragonal MoSi₂(112)", "about": "Part of a network of reactions for the thermal atomic layer deposition of MoSi2 on itself. The slab was cut from the crystal at rev-vdW-DF2's lattice (a = 3.215, c = 7.867 Å), and is 8.3 Å thick, with its lowest 57% of atoms held and Si outermost. In rev-vdW-DF2 it had the lowest surface energy of 19 endings of 9 low-index faces that aren't polar, each in its smallest cell, at chemical potentials midway between those of the film's equilibria with its two neighbouring solids. In rev-vdW-DF2's tests of this slab with Cl, CO and an adatom, a finer k-mesh than the energies' moved an energy of adsorption by up to 0.02 eV (1.8%), a wider cell (where the site was the same) by 0.03 eV (2.3%), and more held layers by 0.09 eV (7.4%), where the percentages are of those energies' mean size. Its outer atoms shift off their symmetric places, in patterns that lie within 0.02 eV a cell of one another. The film is taken to be this form of the crystal, though it may grow in another, or be amorphous.", "method": "Plane-wave PAW DFT in our DFT code. rev-vdW-DF2 made the structures and vibrations, from starts that learned potentials proposed, and r²SCAN+rVV10, optB88-vdW and RPBE are single points on those structures. optB88-vdW is close kin to rev-vdW-DF2, so their agreement shows little, and RPBE has no dispersion, so it binds large fragments too weakly. A star marks what is adsorbed. Each fragment is alone in its cell on a clean face, where a film that grows is crowded and rough. Energies are electronic, with no zero-point energy unless they say so. The slab is Mo24Si60, with its lowest 48 atoms held, in a cell of 1.24 nm² by 27.5 Å, with a dipole correction. Its k-mesh is 2×2 shifted for structures and 3×3 for energies, which are extrapolated from a Gaussian smearing of 0.2 eV. Each energy had a search for lower electronic states. rev-vdW-DF2's also tested for a magnet, and the other methods have spin only where it found one. Wavenumbers are with the slab held still, so by the reduced mass the stretch of a bond to one of its atoms is too low, by up to about half where that atom is much the lighter. Reactants and products are each at their lowest found, and apart, from runs that aren't among those timed here. For a metal complex that any cycle doses, a whole silane, H2, O2, O3 and N2O, that is only among the forms in which it lands from the gas. Atoms count as bonded within 1.22 times the sum of their covalent radii plus 0.1 Å, and hollows of different stacking aren't told apart.", "search": "The learned potential PET-MAD began 36 scans and 80 guesses with the bonds half made, and refined the lowest, which it also tried at 24 other places. Another learned potential climbed from 32 copies of the lowest tops. DFT tried 2 of the lowest paths, and a lower one may exist. Moves between sites and conformers are taken to be faster than the step. One calculator jumped between all these structures, which is the likely cause of any warning on its trajectory's energy.", "known_errors": ["Against 15 barriers of small molecules on Ru, Rh, Ir and NiAl, derived from measurements (three are those of functionals that match molecular beams, one of them RPBE), the mean absolute error was 0.41 eV (46% of the mean size) in rev-vdW-DF2, 0.50 (55%) in r²SCAN+rVV10, 0.35 (39%) in optB88-vdW and 0.16 (18%) in RPBE. On average rev-vdW-DF2 put the 7 from the gas 0.56 eV (77%) too low, the 5 splittings on the surface 0.29 eV (31%) too low and the 3 recombinations 0.28 eV (22%) too high. In rev-vdW-DF2, 29 differences between them of over 0.2 eV (0.87 on average) were 58% off, and 86% had the right sign. So rev-vdW-DF2 missed our pass mark (0.2 eV and 25%, with differences under 50% off and 85% right in sign). RPBE met it. Trends between faces are barely tested. No measured case had a halogen, a precursor or a large ligand, or was on Mo or a silicide.", "In all 26 whole reactions that were checked against tabulated enthalpies (of metal halides, carbonyls and RuO₄), all four methods put the way from the gaseous precursor to the film too far uphill, by a mean 1.6 to 1.9 eV a molecule (47% to 57% of the mean size). Their spread doesn't show this error, and how it's shared among the steps is unknown.", "A random 162 steps were searched again on PET-MAD alone, about three times as hard and from another seed. In rev-vdW-DF2 its top was over 0.1 eV lower (about 14% of a typical barrier) in 24, and that much higher in 11. Only 10 of the lower ones were converged saddles that lead to the products, and those were at most 0.5 eV lower.", "As a test of the program alone, VASP made r²SCAN+rVV10 single points on the same structures for 1099 steps of smaller fragments without spin. Its barriers differed from our DFT code's by a mean 0.004 eV (0.6% of their mean size), and by at most 0.03."], "outcome": "On the lowest proposed path DFT couldn't converge this step's saddle, so the barrier is only an estimate, which may be too high or too low. The top is no stationary point: DFT relaxed it with its reacting coordinates held where PET-MAD's path was highest, and with springs on any other bond within the adsorbate that was about to part. Its distances from the slab were held too, as a first relaxation slid away from that point or was otherwise unsound. ", "reaction_energy_eV": {"rev-vdW-DF2": -1.49, "r²SCAN+rVV10": -1.28, "optB88-vdW": -1.32, "RPBE": -1.54, "range": "0.26 eV, 18% of their mean size (0.21 eV without RPBE)", "signs": "agree"}, "in_rev-vdW-DF2": {"apart": {"MoI4*": "Mo to 1 Mo and 2 Si; I to 1 Si (×4)", "SiI3*": "Si to 1 Si", "MoI3*": "Mo to 2 Mo and 5 Si; I to 1 Si (×2); I to 2 Si", "SiI4*": "I to 1 Si (×3)"}, "at_the_top": {"bonds_to_the_slab_Å": {"Mo1–Si(s)": [2.41, 2.52, 2.97], "Mo1–Mo(s)": [2.53], "I2–Si(s)": [2.6], "I3–Si(s)": [2.81], "I4–Si(s)": [2.79], "I5–Si(s)": [2.61], "I6–Si(s)": [2.66], "I9–Si(s)": [2.69]}, "own_bonds_Å": {"Mo1–I2": 3.08, "Mo1–I3": 3.08, "Mo1–I4": 2.83, "I6–Si7": 2.81, "Si7–I8": 2.54, "Si7–I9": 2.82}, "bader_charge_e": -1.23, "bader_charges_e": {"Mo1": 0.51, "I2": -0.38, "I3": -0.34, "I4": -0.32, "I5": -0.39, "I6": -0.32, "Si7": 0.75, "I8": -0.42, "I9": -0.32}, "work_function_eV": {"clean": 4.58, "with_it": 5.01}, "d_band_centre_of_the_bonded_atoms_when_clean_eV": -0.28, "largest_move_of_a_slab_atom_Å": 0.24, "wavenumbers_cm-1": "32i 11 25 26 30 34 39 42 54 54 58 60 62 65 68 78 87 95 97 110 116 127 173 175 182 209 305", "structure_Å": "Mo1 0.00 0.00 1.21; I2 -0.78 -2.59 2.69; I3 -0.07 2.79 2.52; I4 2.32 -0.27 2.81; I5 -3.15 0.54 2.52; I6 -4.12 -5.63 2.71; Si7 -4.22 -2.83 2.63; I8 -4.03 -2.62 5.15; I9 -7.04 -2.69 2.73; Mo(s) 0.53 -0.86 -1.11; Si(s) -0.40 1.66 -0.49; Si(s) -0.87 -2.61 0.09; Si(s) 2.19 0.72 0.21; Si(s) -0.92 3.96 0.10; Si(s) -4.01 0.61 0.06; Si(s) -4.11 -5.78 0.05; Si(s) -7.29 -2.58 0.05"}}, "notes": ["SiI4* is taken as it lands from the gas, with no full bond from its Si to the slab. A form with one may be much lower, and may be the one in which it lands on another face."], "run_times": ["a search for a fragment's poses with the learned potential PET-MAD (89 atoms): 1,385 s on 16 vCPUs (AMD EPYC).", "a search for a step's saddles with the learned potential PET-MAD (93 atoms): 6,089 s on 16 vCPUs (AMD EPYC).", "rev-vdW-DF2 search for a saddle and its ends in our DFT code, with the learned potential PET-MAD choosing the steps, 3 runs (93 atoms): 203 to 3,460 s each on 16 vCPUs (AMD EPYC).", "rev-vdW-DF2 relaxation of a slab in our DFT code (84 atoms): 23 s on 16 vCPUs (AMD EPYC).", "rev-vdW-DF2 single point on a slab in our DFT code, with a search for lower electronic states, 3 runs (84 to 93 atoms): 18 to 368 s each on 16 vCPUs (AMD EPYC).", "r²SCAN+rVV10 single point on a slab in our DFT code, with a search for lower electronic states, 2 runs (84 to 93 atoms): 123 to 267 s each on 16 vCPUs (AMD EPYC).", "optB88-vdW single point on a slab in our DFT code, with a search for lower electronic states, 2 runs (84 to 93 atoms): 34 to 55 s each on 16 vCPUs (AMD EPYC).", "RPBE single point on a slab in our DFT code, with a search for lower electronic states, 2 runs (84 to 93 atoms): 23 to 49 s each on 16 vCPUs (AMD EPYC).", "searches for saddles and their ends with a learned potential, and not DFT (93 atoms): 54 s on one shared H100.", "rev-vdW-DF2 relaxation of a held top in our DFT code, with the learned potential PET-MAD choosing the steps (93 atoms): 336 s on 16 vCPUs (AMD EPYC).", "rev-vdW-DF2 force constants of an adsorbate by finite differences in our DFT code, 2 runs (93 atoms): 698 to 778 s each on 16 vCPUs (AMD EPYC)."]}